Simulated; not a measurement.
{"material": "amorphous Ti₆₉Pb₁₈Si₁₃ oxide", "family": "optical oxide films and glasses", "design": {"base": "Ti", "second": "Si", "second_percent": 13, "third": "Pb", "third_percent": 18, "fourth": null, "fourth_percent": 0}, "nominal_atomic_percent": {"O": 64.54, "Pb": 6.38, "Si": 4.61, "Ti": 24.47}, "method": "The learned potential PET-MAD-S 1.6 cooled 6 melts of about 100 atoms (starting temperature 3000 to 3800 K) at 65 to 84 K/ps, with its pressure corrected to DFT's, to 45% of their starting temperature, and then to 300 K in a few ps. r²SCAN+rVV10 then relaxed each glass's atoms and volume at 0 K. Springs kept the hot anions from pairing. So fast a quench leaves more disorder than a real glass has, and the composition may really crystallise or unmix. VASP then calculated the cells in r²SCAN+rVV10 at one k-point, without spin. A cell counts as relaxed if no force is over 0.15 eV/Å. A learned potential proposes how the ions follow a strain or a field, and directions in which it slides are pinned. That can leave one cell's modulus a fifth too high. The moduli are Voigt's averages, an upper bound. Neighbours are counted within 1.32 times the cation's usual distance to its three nearest anions, and their means are over the cations. The mean bond length averages each kind of bond's median. The formation energy is from the elements' crystals and molecules, whose runs had their own cutoff and k-meshes, with no correction. The electrons' responses are plain r²SCAN's. The spectrum is of independent electrons on a finer mesh, with the empty bands raised by HSE06's shift. Tauc's line is fitted where α is 30,000 to 200,000 per cm, and no gap is given where it ends well below the cells' lowest transitions. The index is at 633 nm, from ε∞ in a finite field, with that spectrum's dispersion.", "check_against_measurements": {"summary": "Against measurements on dense films and bulk glasses of oxides and oxynitrides, this method's mean error, and its root-mean-square error in a change, were: density 1% low and 5% (45 cases); Young's modulus 18% low and 21% (29 cases); index 1% high and 3% (34 cases); dielectric constant κ 3% low and 37% (76 cases); Tauc gap 13% low and 23% (31 cases, and 1 with no value). Over amorphous materials of all sorts, they were 1% high and 2% for 50 bond lengths, and 1% high and 13% for 53 coordination numbers. No formation energy or thermal conductivity was compared.", "properties": {"density": {"bar": "met", "least_change_taken_as_resolved": "12%"}, "Young's modulus": {"bar": "missed, with an error in a change of 21% (23% among films), against a bar of 11% and 64% for predicting no change", "least_change_taken_as_resolved": "26%"}, "refractive index": {"bar": "missed, with an error in a change of 4.1% among films, against a bar of 3.5% and 19% for predicting no change", "least_change_taken_as_resolved": "7%"}, "dielectric constant κ": {"bar": "missed, with an error in a change of 37% (45% among films), against a bar of 15% and 90% for predicting no change", "least_change_taken_as_resolved": "57%"}, "Tauc gap": {"bar": "missed, with an error in a change of 23%, against a bar of 9% and 39% for predicting no change", "least_change_taken_as_resolved": "26%"}, "mean bond length": {"bar": "missed, with an error in a change of 2.7% among films, against a bar of 2% and 22% for predicting no change", "least_change_taken_as_resolved": "4%"}, "mean coordination number": {"bar": "missed, with an error in a change of 13% (15% among films), against a bar of 10% and 69% for predicting no change", "least_change_taken_as_resolved": "17%"}}}, "density_g_per_cm3": {"mean": 4.617, "standard_error": 0.057, "cells": 6}, "youngs_modulus_gpa": {"mean": 77.086, "standard_error": 4.194, "cells": 6}, "refractive_index": {"mean": 2.257, "standard_error": 0.011, "cells": 4}, "static_dielectric_constant": {"mean": 24.336, "standard_error": 1.799, "cells": 4}, "tauc_gap_ev": {"mean": 3.902, "standard_error": 0.039, "cells": 4}, "mean_coordination": {"mean": 5.42, "standard_error": 0.04, "cells": 6}, "mean_bond_length_angstrom": {"mean": 2.038, "standard_error": 0.008, "cells": 6}, "formation_energy_ev_per_atom": {"mean": -2.997, "standard_error": 0.008, "cells": 6}, "reuss_lower_bound_on_youngs_modulus_gpa": 65.265, "neighbours": {"O": {"Pb": {"number": 0.661, "median_distance_angstrom": 2.588}, "Si": {"number": 0.293, "median_distance_angstrom": 1.631}, "Ti": {"number": 2.023, "median_distance_angstrom": 1.918}}, "Pb": {"O": {"number": 6.711, "median_distance_angstrom": 2.588}}, "Si": {"O": {"number": 4.036, "median_distance_angstrom": 1.631}}, "Ti": {"O": {"number": 5.349, "median_distance_angstrom": 1.918}}}, "spectrum": {"note": "Near and below the gap it includes the defect states that so fast a quench leaves.", "photon_energy_ev": [2.9, 3.4, 3.9, 4.4, 4.9, 5.4, 5.9, 6.4, 6.9], "epsilon_2": [0.0, 0.0, 0.074, 0.852, 3.006, 5.048, 5.723, 5.709, 5.517]}, "notes_on_the_results": {"remarks": ["HSE06's highest filled and lowest empty levels at Γ, which may be a defect's, lie 4.13, 3.72, 3.75, 3.74 eV apart in the cells. It puts the six levels on each side of the gap 1.05 eV further apart, on average, than r²SCAN does.", "Tauc's line is fitted to the cells' mean r²SCAN spectrum of independent electrons, raised by that much, where α is 30,000 to 200,000 cm⁻¹. α first reaches 10,000 cm⁻¹ at 4.05 eV and 100,000 cm⁻¹ at 4.55 eV.", "The cells' own indices are 2.273, 2.232, 2.278, 2.247, and those cells' mean density is 4.689 g/cm³."]}, "run_times": ["melt and quench on the learned potential PET-MAD-S 1.6 (with VASP's single points, to correct its pressure), 6 runs (99 to 101 atoms): 6,029 to 6,378 s each on 4 vCPUs (AMD EPYC).", "r²SCAN+rVV10 relaxation in VASP, 6 runs (99 to 101 atoms): 450 to 2,088 s each on 16 vCPUs (AMD EPYC, Intel Xeon).", "r²SCAN response to a field in VASP, 4 runs (99 to 101 atoms): 1,035 to 2,300 s each on 16 vCPUs (AMD EPYC, Intel Xeon).", "r²SCAN response to a field in VASP (again, by damped steps, as the Born charges had missed their sum rule), 3 runs (99 to 101 atoms): 1,893 to 3,087 s each on 16 vCPUs (AMD EPYC, Intel Xeon).", "r²SCAN+rVV10 force constants in VASP, 4 runs (99 to 101 atoms): 722 to 1,254 s each on 16 vCPUs (AMD EPYC).", "r²SCAN+rVV10 elastic constants in VASP, 6 runs (99 to 101 atoms): 1,809 to 3,287 s each on 16 vCPUs (AMD EPYC).", "HSE06 levels in VASP, 4 runs (99 to 101 atoms): 219 to 478 s each on 16 vCPUs (AMD EPYC).", "r²SCAN optical spectrum in VASP, 4 runs (99 to 101 atoms): 820 to 1,565 s each on 16 vCPUs (AMD EPYC)."]}